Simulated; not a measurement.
{"formula": "Na3Cr3TiS8", "space_group": "R-3m", "property": "altermagnetism and spin splitting", "method": {"name": "r²SCAN", "program": "dft", "known_error": "Its classing of a given order agreed with a second analysis for all 137 antiferromagnets in our tests, so it is as sure as the calculated order and structure."}, "notes": ["These values belong to the calculated collinear order, which may well not be the real one, and another order would have others.", "The remaining notes are on the crystal's structure and ground state.", "r²SCAN can choose the wrong magnetic order, or give one to a crystal that really has none."], "caution": "The crystal's structure or ground state is in some doubt; see the notes after the results.", "structure": {"cell": {"a": 7.026, "c": 19.857}, "sites": [["Na", "9d", 0.5, 0, 0.5], ["Cr", "9e", 0.5, 0, 0], ["Ti", "3a", 0, 0, 0], ["S", "6c", 0, 0, 0.2668], ["S", "18h", 0.1652, 0.8348, 0.599]], "relaxed_in": "r²SCAN", "starting_structure": "a calculated one from the Alexandria database"}, "values": {"is_altermagnet": false, "largest_spin_moment_within_a_sphere_μB": 2.74}, "ground_state": {"method": "r²SCAN", "program": "dft", "energy_above_hull_meV_per_atom": 7, "magnetic_order": "antiferromagnetic"}, "notes_on_the_results": {"notes": ["In the calculated order, spins are opposed in 1/3 of the Cr–Cr pairs at 3.51 Å. The real crystal's pattern can be another.", "It isn't an altermagnet, since a translation takes one spin's atoms to the other's, which makes the two spins' bands the same at every k-point. None of the orders that were searched is one.", "The remaining notes are on the crystal's structure and ground state.", "In its magnetic order, a distortion strains the crystal by up to 0.2% and shifts atoms by up to 0.02 Å, which is averaged out in the structure that is given.", "Without a U, the gap in r²SCAN of a compound with moments on an open d shell can be several times too narrow."]}}